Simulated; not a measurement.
{"formula": "TaMnRu2", "space_group": "Fm-3m", "property": "magnetocrystalline anisotropy and orbital moments", "method": {"name": "r²SCAN with spin–orbit coupling, in the projected form, by second variation, summed by tetrahedra", "program": "dft", "known_error": "On 20 ferromagnetic metals in our tests, given their measured structures and orders, it had the measured easy direction for 16 and the anisotropy constant within a factor of two for 10, but another order can reverse its sign. r²SCAN has no unique form for spins that can tilt. On 60 random magnets with small cells, in the DFT code but with smearing, older PAW data and coarser k-meshes, the spin–orbit part in its multicollinear form, which we trust less, differed from the projected form's by a median of 21%, and had the other sign for 6. In the projected form, second variation came within 10% of self-consistent runs for 56 of the 58 of those that had both."}, "notes": ["In the calculated order, spins are opposed in half of the Mn–Mn pairs at 4.37 Å and in all at 6.18 Å. The real crystal's pattern can be another.", "With so heavy an element, second variation can be a third off a self-consistent result.", "The anisotropy is for 0 K, and includes the dipolar energy. We haven't tested the orbital moments against measurements.", "The remaining notes are on the crystal's structure and ground state.", "r²SCAN can give a metal moments that are too large, or that the real one lacks, and can choose the wrong order."], "caution": "The crystal's structure or ground state is in some doubt; see the notes after the results.", "values": {"anisotropy_constant_MJ_per_m3": -1.2, "anisotropy_energy_meV_per_magnetic_atom": -0.44, "easy_plane_at_right_angles_to": "[1 1 −1]", "direction_is_clear_of_the_k_point_error": true, "orbital_moments_μB": {"spins along [1 1 −1]": {"Mn": 0.026, "Ru": 0.01}, "spins along [1 −1 0]": {"Mn": 0.03, "Ru": 0.007}}}, "structure": {"cell": {"a": 6.181}, "sites": [["Ta", "4a", 0, 0, 0], ["Mn", "4b", 0.5, 0.5, 0.5], ["Ru", "8c", 0.25, 0.25, 0.25]], "relaxed_in": "r²SCAN", "starting_structure": "a calculated one from the Open Quantum Materials Database"}, "ground_state": {"method": "r²SCAN", "program": "dft", "energy_above_hull_meV_per_atom": 0, "magnetic_order": "antiferromagnetic"}, "notes_on_the_results": {"notes": ["Spin–orbit coupling is added to the collinear state by second variation. In r²SCAN the spin moments within atomic spheres are Mn ±3.83, Ru ±0.25 μB.", "The spins lie in the plane at right angles to [1 1 −1]. Along [1 1 −1] they cost 0.44 meV per magnetic atom more, so K = −1.20 MJ/m³, to within about 0.02 from the k-points and how they are summed. The order has less symmetry than the crystal, and this is for the domain whose spins are reversed by the shortest step along [110] and kept by that along [011].", "In meV per magnetic atom, the energy along [1 −1 0] less that along [1 1 −1] is made of −0.320 from spin–orbit coupling in second variation with smearing, −0.015 from removing the smearing and −0.108 from the dipolar fields between the atoms (without a sample's shape). Half the change in each element's spin–orbit energy is Ta +0.044, Mn +0.071, Ru −0.431. That splits what two elements cause together equally between them, and would add up to the first part if second order were exact.", "Orbital moments are means over a site's atoms, projected on orthogonalised (Löwdin) atomic orbitals, in second variation, and positive where parallel to the atom's spin.", "The dipolar part is summed over the spin density of the run without spin–orbit coupling. It leaves out each atom's field on itself, taking an atom to be all the points that lie nearest to it.", "In its projected form, r²SCAN sees the spin density only along the direction that is being tested, so a tilt of the spins away from that direction has no exchange field.", "The finest k-mesh has 3,136 points. The directions' energies are summed on it by tetrahedra, which have no smearing but converge more slowly with the k-mesh. The density, the spin and orbital moments and the elements' shares have a Gaussian smearing of 0.1 eV. The PAW data and the cutoff, of 528 eV, are the defaults of the DFT code.", "The remaining notes are on the crystal's structure and ground state.", "In its magnetic order, a distortion strains the crystal by up to 0.5% and shifts atoms by up to 0.01 Å, which is averaged out in the structure that is given."]}, "run_times": {"this_property": ["r²SCAN single point (8 atoms, 392 k-points, spin-polarised): 42 s on 4 vCPUs (Intel Xeon).", "NumPy and SciPy, dipolar sum over the spin density: 6 s on 4 vCPUs (Intel Xeon).", "r²SCAN single point with force-theorem magnetic anisotropy, continued from the converged state, 2 runs (8 atoms, 392 k-points, spin-polarised): 2.4 min and 7.5 min (3,136-point k-mesh for the non-self-consistent bands) on 4 vCPUs (Intel Xeon).", "Together these used 43 vCPU-minutes."]}}